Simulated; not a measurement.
{"material": "Re on InAlAs₂(110)", "family": "semiconductors under one contact", "design": {"semiconductor": "InAlAs2", "face": "(110)", "contact": "Re"}, "name": "Re on InAlAs₂(110)", "semiconductor": "InAlAs2", "semiconductor_face": "(110)", "contact": "Re", "contact_structure": "hcp", "contact_space_group": "P6_3/mmc", "spin": "none, so any magnetic order is left out", "terminating_element": null, "segregated_element": null, "method": "Periodic cells of alternating semiconductor and contact, each with two interfaces and its own orientation of the contact, which takes the strain. The learned potential PET-MAD chose each cell's endings and arrangement. Our DFT code then relaxed all but the semiconductor's middle in r²SCAN (PAW, 480 eV). A barrier joins r²SCAN's Fermi level to the bulk's HSE06 band edges through the electrostatic potential in that middle, with spin–orbit coupling in the valence edge. It and the interface energy are means of the cell's two interfaces. The interface energy is against the bulk semiconductor and the strained contact, whose strain energy is the learned potential's, at the chemical potentials given, which are in the middle of any range that is left free, and against the pure element for any added atoms. That with no reservoir has each cell at the potentials that favour it least, of those that the two crystals allow with the difference between the two mixed elements held as given. A relaxation has settled once its forces are under 0.12 eV/Å and the next step promises under 0.03 eV, or once they are under 0.35 eV/Å and two steps have gained under 0.03 eV.", "check_against_measurements": {"summary": "The calculated electron barriers were compared with 84 published values, for cleanly laid metals and a few silicides on 16 semiconductors, and their difference between two semiconductors under one contact was 0.42 eV off (root mean square), or 0.38 eV without two partly finished cases. Diamond, SiC, GaN and ZnO were then set aside, as their barriers had been 0.6 to 1.2 eV off in separate checks of changing the contact, and on the other eleven it was 0.30 eV off, against 0.58 eV for predicting none, with barriers that were 0.16 eV too low on average, and nearly 0.4 eV on ZnS, ZnTe and CdTe. The difference between two contacts on one III–V crystal was worse than predicting none, and so was that between two nitrides or other such compounds on Si or Ge. On Ge, counting a later comparison, six of the seven contacts that were calculated under 0.35 eV measure 0.49 to 0.60. The ordered alloys, InAs, GaSb, AlSb, AlP, BP, BAs, BeTe, CdSe, the polar faces of CdS, compound contacts on any of these but Si and Ge, hole barriers, interface energies and the effect of changing the face are unchecked.", "properties": {"electron barrier": {"bar": "missed, with an error in a change of 0.42 eV, against a bar of 0.40 and 1.50 for predicting no change, once two partly finished cases are counted", "least_change_taken_as_resolved": "0.45 eV"}}, "failed": {"a barrier's change between two contacts on one III–V crystal": "an error in a change of 0.22 eV, against a bar of 0.40 and 0.17 for predicting no change", "a barrier's change between two nitrides or other such compounds on Si or Ge": "an error in a change of 0.36 eV, against a bar of 0.40 and 0.26 for predicting no change"}}, "notes": ["arsenic's chemical potential is against its layers as r²SCAN relaxed them, which lie much further apart than in grey arsenic", "every interface is clean and at 0 K; the search lets the outer 3 to 4 Å of each crystal mix, which for a reactive metal can take up most or all of the contact, as that may be only 11 Å thick", "the search is short and can miss the lowest arrangement, and the barriers have no image lowering or band bending", "the k-mesh is shifted to leave out the zone's centre, so states at a band's very edge aren't sampled; a negative barrier means that the Fermi level lies in the band, and its size is rough", "VASP supplied the band edges' small steps from the k-mesh to the true extrema, and the spin–orbit shift", "the two mixed elements' chemical potentials differ as the energies of formation of InAs and AlAs do, or as nearly as the contact allows", "InAlAs₂ is an ordered crystal, which stands for the alloy with equal parts"], "caution": "Some of these results are doubtful; see the notes after them.", "electron_barrier_eV": 0.29, "hole_barrier_eV": 1.07, "hse06_band_gap_eV": 1.36, "interface_energy_J_per_m2": 1.43, "interface_energy_with_no_reservoir_J_per_m2": 1.55, "values_are": "means over the cells", "cells_without_a_result": 0, "barrier_standard_error_eV": 0.07, "barrier_standard_error_is": "from the 0.14 eV by which such a contact's cells usually scatter", "chemical_potentials_against_the_elements_eV": {"In": -0.37, "Al": -0.85, "As": -0.37, "Re": 0.0}, "cells": [{"contact_face": "(0001)", "contact_strains_percent": [0.4, -1.2], "area_angstrom2": 98.1, "formula": "Al24As48In21Re90", "electron_barrier_eV": 0.3, "hole_barrier_eV": 1.06, "interface_energy_J_per_m2": 1.38, "k_mesh": [4, 2, 1], "largest_force_eV_per_angstrom": 0.093, "relaxation_settled": true, "thickest_mixed_layer_angstrom": 0.0, "contact_atoms": 90, "contact_atoms_over_3.6_angstrom_from_the_semiconductors": 60, "structure_from_the_learned_potential": {"lattice_angstrom": [[-8.311, 0.0, 0.0], [-4.156, -11.803, 0.0], [-3.08, 2.182, 36.708]], "species": ["Re", "Re", "Re", "Re", "Re", "Re", "Re", "Re", "Re", "Re", "Re", "Re", "Re", "Re", "Re", "Re", "Re", "Re", "Re", "Re", "Re", "Re", "Re", "Re", "Re", "Re", "Re", "Re", "Re", "Re", "As", "As", "As", "As", "As", "Al", "Al", "Al", "As", "Al", "As", "In", "As", "As", "As", "In", "In", "In", "Al", "Al", "Al", "Al", "As", "As", "As", "As", "As", "As", "As", "As", "In", "In", "In", "In", "Al", "As", "Al", "As", "Al", "As", "Al", "As", "As", "As", "As", "As", "In", "In", "In", "In", "Al", "As", "Al", "As", "Al", "As", "Al", "As", "As", "As", "As", "As", "In", "In", "In", "In", "Al", "As", "Al", "As", "Al", "As", "Al", "As", "In", "In", "As", "As", "As", "In", "As", "In", "In", "Al", "Al", "Al", "Al", "As", "As", "As", "As", "As", "As", "Re", "Re", "Re", "Re", "Re", "Re", "Re", "Re", "Re", "Re", "Re", "Re", "Re", "Re", "Re", "Re", "Re", "Re", "Re", "Re", "Re", "Re", "Re", "Re", "Re", "Re", "Re", "Re", "Re", "Re", "Re", "Re", "Re", "Re", "Re", "Re", "Re", "Re", "Re", "Re", "Re", "Re", "Re", "Re", "Re", "Re", "Re", "Re", "Re", "Re", "Re", "Re", "Re", "Re", "Re", "Re", "Re", "Re", "Re", "Re"], "cartesian_positions_angstrom": [[-8.898, -2.908, -15.999], [-1.974, -5.258, -16.0], [-8.906, -7.654, -16.006], [-3.356, -7.651, -15.981], [-1.988, -0.549, -15.941], [-7.496, -0.554, -15.939], [-7.524, -9.977, -15.953], [-7.498, -5.257, -15.958], [-4.736, -9.976, -15.946], [-4.737, -0.56, -15.925], [-4.756, -5.247, -15.931], [-6.126, -7.637, -15.91], [-10.285, -9.987, -15.909], [-6.119, -2.916, -15.859], [-3.363, -2.906, -15.858], [-8.914, -6.094, -13.904], [-3.321, -6.081, -13.885], [-8.882, -10.756, -13.823], [-6.125, -10.695, -13.826], [-0.577, -1.348, -13.788], [-11.685, -10.764, -13.831], [-6.12, -1.35, -13.751], [-6.149, -6.028, -13.795], [-4.718, -8.39, -13.72], [-1.898, -3.718, -13.745], [-7.522, -3.681, -13.742], [-7.537, -8.397, -13.723], [-10.283, -8.428, -13.735], [-3.344, -1.309, -13.623], [-4.787, -3.764, -13.613], [-10.228, -5.5, -11.823], [-1.846, -0.33, -11.807], [-6.129, -9.174, -11.808], [-3.226, -3.048, -11.799], [-10.333, -10.122, -11.732], [-4.483, -6.631, -11.687], [-7.809, -6.694, -11.66], [-7.541, -0.765, -11.633], [-6.317, -4.453, -11.631], [-4.806, -0.546, -11.58], [-8.162, -1.45, -9.304], [-10.363, -8.77, -9.435], [-4.157, -7.213, -9.316], [-8.227, -7.264, -9.298], [-4.327, -1.241, -9.226], [-2.156, -2.714, -9.33], [-6.164, -3.126, -9.27], [-6.177, -8.864, -9.164], [-8.25, -0.038, -7.276], [-8.333, -5.892, -7.266], [-4.103, -5.896, -7.248], [-4.249, 0.065, -7.196], [-2.072, -4.498, -7.365], [-10.43, -10.369, -7.329], [-6.221, -10.568, -7.246], [-6.212, -4.656, -7.202], [-8.311, -7.249, -5.194], [-4.156, -7.249, -5.194], [-4.156, -1.348, -5.194], [-8.311, -1.348, -5.194], [-10.389, -8.852, -5.194], [-6.233, -8.852, -5.194], [-6.233, -2.951, -5.194], [-2.078, -2.951, -5.194], [-8.311, -5.901, -3.117], [-10.389, -10.455, -3.117], [-4.156, -5.901, -3.117], [-6.233, -10.455, -3.117], [-4.156, 0.0, -3.117], [-6.233, -4.554, -3.117], [0.0, 0.0, -3.117], [-2.078, -4.554, -3.117], [-8.311, -7.249, -1.039], [-4.156, -7.249, -1.039], [-4.156, -1.348, -1.039], [-8.311, -1.348, -1.039], [-10.389, -8.852, -1.039], [-6.233, -8.852, -1.039], [-6.233, -2.951, -1.039], [-2.078, -2.951, -1.039], [-8.311, -5.901, 1.039], [-10.389, -10.455, 1.039], [-4.156, -5.901, 1.039], [-6.233, -10.455, 1.039], [-4.156, 0.0, 1.039], [-6.233, -4.554, 1.039], [0.0, 0.0, 1.039], [-2.078, -4.554, 1.039], [-8.311, -7.249, 3.117], [-4.156, -7.249, 3.117], [-4.156, -1.348, 3.117], [-8.311, -1.348, 3.117], [-10.389, -8.852, 3.117], [-6.233, -8.852, 3.117], [-6.233, -2.951, 3.117], [-2.078, -2.951, 3.117], [-8.311, -5.901, 5.194], [-10.389, -10.455, 5.194], [-4.156, -5.901, 5.194], [-6.233, -10.455, 5.194], [-4.156, 0.0, 5.194], [-6.233, -4.554, 5.194], [0.0, 0.0, 5.194], [-2.078, -4.554, 5.194], [-1.888, -2.839, 7.057], [-6.125, -2.869, 7.113], [-4.352, -7.138, 7.28], [-8.391, -7.157, 7.281], [-4.009, -1.381, 7.263], [-6.363, -8.793, 7.174], [-8.135, -1.229, 7.288], [-10.528, -8.725, 7.268], [-9.44, -3.742, 9.509], [-4.944, -6.386, 9.653], [-7.97, -6.488, 9.672], [-3.658, -2.279, 9.674], [-7.832, -0.982, 9.779], [-6.235, -3.782, 9.744], [-5.366, 0.072, 9.812], [-2.031, 0.056, 9.819], [-2.359, -6.219, 9.819], [-10.848, -9.491, 9.829], [-6.436, -8.643, 9.878], [-3.679, -0.677, 11.682], [-7.803, -3.026, 11.672], [-6.424, -5.45, 11.719], [-10.571, -7.848, 11.735], [-9.196, -5.432, 11.794], [-6.43, -10.2, 11.8], [-9.244, -10.167, 11.841], [-3.662, -5.438, 11.85], [-5.017, -3.09, 11.86], [-5.046, -7.836, 11.887], [-0.911, -0.732, 11.933], [-7.83, -7.851, 11.908], [-3.691, -10.197, 11.929], [-6.412, -0.758, 11.979], [-2.302, -3.063, 11.955], [-6.448, -3.871, 13.937], [-7.825, -10.95, 13.973], [-10.587, -6.227, 13.961], [-5.074, -6.219, 13.972], [-7.806, -6.216, 13.962], [-3.647, -8.575, 13.984], [-10.589, -10.937, 14.01], [-9.181, -3.87, 13.978], [-5.017, -1.51, 14.034], [-6.431, -8.594, 14.025], [-2.309, -1.492, 14.038], [-9.223, -8.579, 14.03], [-5.066, -10.94, 14.056], [-3.672, -3.882, 14.031], [-7.828, -1.533, 14.086], [-9.202, -10.168, 16.277], [-11.975, -10.165, 16.295], [-6.437, -0.723, 16.263], [-6.452, -10.17, 16.295], [-0.897, -0.727, 16.28], [-7.817, -3.096, 16.291], [-3.667, -0.719, 16.318], [-2.271, -3.088, 16.254], [-9.212, -5.446, 16.234], [-5.07, -3.091, 16.253], [-3.665, -5.458, 16.264], [-10.598, -7.806, 16.284], [-6.438, -5.442, 16.257], [-5.048, -7.809, 16.255], [-7.824, -7.799, 16.254], [-9.206, -8.587, 18.504], [-3.67, -8.592, 18.516], [-10.59, -10.958, 18.527], [-6.435, -8.583, 18.5], [-5.049, -10.956, 18.512], [-7.818, -1.503, 18.524], [-7.824, -10.937, 18.522], [-2.266, -1.506, 18.514], [-9.203, -3.877, 18.499], [-5.068, -1.495, 18.506], [-3.664, -3.862, 18.478], [-10.58, -6.221, 18.482], [-6.442, -3.872, 18.512], [-5.055, -6.231, 18.465], [-7.831, -6.226, 18.474]]}, "structure_relaxed_in_r2scan": {"lattice_angstrom": [[-8.311, 0.0, 0.0], [-4.156, -11.803, 0.0], [-3.114, 2.204, 36.834]], "species": ["Re", "Re", "Re", "Re", "Re", "Re", "Re", "Re", "Re", "Re", "Re", "Re", "Re", "Re", "Re", "Re", "Re", "Re", "Re", "Re", "Re", "Re", "Re", "Re", "Re", "Re", "Re", "Re", "Re", "Re", "As", "As", "As", "As", "As", "Al", "Al", "Al", "As", "Al", "As", "In", "As", "As", "As", "In", "In", "In", "Al", "Al", "Al", "Al", "As", "As", "As", "As", "As", "As", "As", "As", "In", "In", "In", "In", "Al", "As", "Al", "As", "Al", "As", "Al", "As", "As", "As", "As", "As", "In", "In", "In", "In", "Al", "As", "Al", "As", "Al", "As", "Al", "As", "As", "As", "As", "As", "In", "In", "In", "In", "Al", "As", "Al", "As", "Al", "As", "Al", "As", "In", "In", "As", "As", "As", "In", "As", "In", "In", "Al", "Al", "Al", "Al", "As", "As", "As", "As", "As", "As", "Re", "Re", "Re", "Re", "Re", "Re", "Re", "Re", "Re", "Re", "Re", "Re", "Re", "Re", "Re", "Re", "Re", "Re", "Re", "Re", "Re", "Re", "Re", "Re", "Re", "Re", "Re", "Re", "Re", "Re", "Re", "Re", "Re", "Re", "Re", "Re", "Re", "Re", "Re", "Re", "Re", "Re", "Re", "Re", "Re", "Re", "Re", "Re", "Re", "Re", "Re", "Re", "Re", "Re", "Re", "Re", "Re", "Re", "Re", "Re"], "cartesian_positions_angstrom": [[-8.913, -2.909, -16.081], [-1.966, -5.272, -15.995], [-8.903, -7.645, -16.026], [-3.369, -7.633, -16.014], [-1.993, -0.562, -15.931], [-7.509, -0.559, -15.979], [-7.524, -9.989, -15.998], [-7.509, -5.267, -15.984], [-4.742, -9.993, -15.995], [-4.75, -0.547, -15.997], [-4.751, -5.259, -16.002], [-6.124, -7.638, -15.93], [-10.294, -9.996, -15.948], [-6.133, -2.912, -15.925], [-3.37, -2.909, -15.912], [-8.91, -6.108, -13.926], [-3.332, -6.09, -13.911], [-8.907, -10.764, -13.875], [-6.125, -10.703, -13.881], [-0.592, -1.358, -13.838], [-11.667, -10.769, -13.885], [-6.129, -1.343, -13.83], [-6.139, -6.015, -13.84], [-4.735, -8.391, -13.812], [-1.916, -3.706, -13.838], [-7.543, -3.666, -13.832], [-7.525, -8.41, -13.821], [-10.288, -8.447, -13.818], [-3.382, -1.316, -13.75], [-4.756, -3.738, -13.728], [-10.208, -5.473, -11.836], [-1.88, -0.378, -11.834], [-6.126, -9.165, -11.844], [-3.211, -3.057, -11.841], [-10.335, -10.136, -11.729], [-4.473, -6.718, -11.725], [-7.794, -6.785, -11.718], [-7.526, -0.726, -11.676], [-6.347, -4.366, -11.736], [-4.808, -0.55, -11.624], [-8.159, -1.43, -9.332], [-10.355, -8.776, -9.448], [-4.159, -7.226, -9.322], [-8.218, -7.262, -9.317], [-4.337, -1.234, -9.244], [-2.156, -2.676, -9.333], [-6.163, -3.12, -9.298], [-6.176, -8.881, -9.17], [-8.245, -0.047, -7.288], [-8.326, -5.886, -7.28], [-4.101, -5.889, -7.26], [-4.254, 0.061, -7.21], [-2.069, -4.482, -7.368], [-10.429, -10.362, -7.318], [-6.221, -10.568, -7.231], [-6.209, -4.635, -7.211], [-8.311, -7.249, -5.194], [-4.156, -7.249, -5.194], [-4.156, -1.348, -5.194], [-8.311, -1.348, -5.194], [-10.389, -8.852, -5.194], [-6.233, -8.852, -5.194], [-6.233, -2.951, -5.194], [-2.078, -2.951, -5.194], [-8.311, -5.901, -3.117], [-10.389, -10.455, -3.117], [-4.156, -5.901, -3.117], [-6.233, -10.455, -3.117], [-4.156, 0.0, -3.117], [-6.233, -4.554, -3.117], [0.0, 0.0, -3.117], [-2.078, -4.554, -3.117], [-8.311, -7.249, -1.039], [-4.156, -7.249, -1.039], [-4.156, -1.348, -1.039], [-8.311, -1.348, -1.039], [-10.389, -8.852, -1.039], [-6.233, -8.852, -1.039], [-6.233, -2.951, -1.039], [-2.078, -2.951, -1.039], [-8.311, -5.901, 1.039], [-10.389, -10.455, 1.039], [-4.156, -5.901, 1.039], [-6.233, -10.455, 1.039], [-4.156, 0.0, 1.039], [-6.233, -4.554, 1.039], [0.0, 0.0, 1.039], [-2.078, -4.554, 1.039], [-8.311, -7.249, 3.117], [-4.156, -7.249, 3.117], [-4.156, -1.348, 3.117], [-8.311, -1.348, 3.117], [-10.389, -8.852, 3.117], [-6.233, -8.852, 3.117], [-6.233, -2.951, 3.117], [-2.078, -2.951, 3.117], [-8.311, -5.901, 5.194], [-10.389, -10.455, 5.194], [-4.156, -5.901, 5.194], [-6.233, -10.455, 5.194], [-4.156, 0.0, 5.194], [-6.233, -4.554, 5.194], [0.0, 0.0, 5.194], [-2.078, -4.554, 5.194], [-1.823, -2.861, 7.082], [-6.122, -2.908, 7.161], [-4.347, -7.118, 7.296], [-8.407, -7.151, 7.284], [-3.987, -1.432, 7.269], [-6.361, -8.763, 7.167], [-8.093, -1.204, 7.303], [-10.531, -8.732, 7.283], [-9.443, -3.727, 9.555], [-4.982, -6.337, 9.696], [-8.045, -6.467, 9.702], [-3.664, -2.263, 9.733], [-7.866, -0.863, 9.821], [-6.236, -3.788, 9.775], [-5.343, 0.06, 9.85], [-2.029, 0.112, 9.883], [-2.387, -6.215, 9.846], [-10.844, -9.465, 9.868], [-6.464, -8.602, 9.897], [-3.698, -0.647, 11.739], [-7.824, -3.015, 11.766], [-6.46, -5.426, 11.855], [-10.592, -7.843, 11.827], [-9.216, -5.406, 11.886], [-6.453, -10.143, 11.9], [-9.263, -10.151, 11.926], [-3.677, -5.422, 11.91], [-5.032, -3.09, 11.918], [-5.07, -7.796, 11.941], [-0.937, -0.702, 12.022], [-7.851, -7.814, 11.962], [-3.706, -10.161, 11.967], [-6.44, -0.716, 12.022], [-2.337, -3.057, 11.963], [-6.458, -3.849, 13.97], [-7.843, -10.938, 14.033], [-10.607, -6.207, 13.981], [-5.08, -6.202, 14.042], [-7.836, -6.203, 14.045], [-3.671, -8.561, 14.045], [-10.615, -10.923, 14.061], [-9.214, -3.842, 14.016], [-5.045, -1.488, 14.061], [-6.447, -8.562, 14.039], [-2.336, -1.48, 14.051], [-9.233, -8.561, 14.069], [-5.079, -10.929, 14.105], [-3.676, -3.865, 14.091], [-7.837, -1.522, 14.108], [-9.226, -10.154, 16.356], [-12.001, -10.151, 16.396], [-6.456, -0.707, 16.355], [-6.464, -10.148, 16.376], [-0.914, -0.715, 16.364], [-7.842, -3.077, 16.395], [-3.685, -0.706, 16.426], [-2.296, -3.066, 16.344], [-9.23, -5.425, 16.323], [-5.082, -3.072, 16.33], [-3.684, -5.443, 16.367], [-10.612, -7.787, 16.374], [-6.457, -5.424, 16.365], [-5.072, -7.797, 16.343], [-7.849, -7.786, 16.367], [-9.236, -8.589, 18.532], [-3.695, -8.57, 18.536], [-10.618, -10.942, 18.559], [-6.455, -8.577, 18.535], [-5.08, -10.946, 18.544], [-7.846, -1.489, 18.54], [-7.854, -10.927, 18.544], [-2.299, -1.5, 18.558], [-9.24, -3.866, 18.524], [-5.087, -1.503, 18.544], [-3.697, -3.855, 18.508], [-10.608, -6.209, 18.53], [-6.467, -3.857, 18.546], [-5.083, -6.224, 18.516], [-7.858, -6.215, 18.512]]}}, {"contact_face": "(0001)", "contact_strains_percent": [4.2, -2.5], "area_angstrom2": 73.6, "formula": "Al18As36In15Re66", "electron_barrier_eV": 0.24, "hole_barrier_eV": 1.12, "interface_energy_J_per_m2": 1.27, "rough_electron_barriers_at_the_semiconductors_upper_and_lower_faces_from_the_field_in_its_middle_eV": [0.31, 0.17], "k_mesh": [4, 4, 1], "largest_force_eV_per_angstrom": 0.115, "relaxation_settled": true, "thickest_mixed_layer_angstrom": 0.0, "contact_atoms": 66, "contact_atoms_over_3.6_angstrom_from_the_semiconductors": 44, "structure_from_the_learned_potential": {"lattice_angstrom": [[4.156, 5.901, 0.0], [-8.311, 5.901, 0.0], [2.105, -2.108, 36.425]], "species": ["Re", "Re", "Re", "Re", "Re", "Re", "Re", "Re", "Re", "Re", "Re", "Re", "Re", "Re", "Re", "Re", "Re", "Re", "Re", "Re", "Re", "Re", "As", "As", "As", "As", "As", "Al", "Al", "Al", "As", "As", "In", "As", "In", "In", "Al", "Al", "Al", "As", "As", "As", "As", "As", "As", "In", "In", "In", "Al", "As", "Al", "As", "Al", "As", "As", "As", "As", "In", "In", "In", "Al", "As", "Al", "As", "Al", "As", "As", "As", "As", "In", "In", "In", "Al", "As", "Al", "As", "Al", "As", "As", "As", "As", "In", "In", "In", "Al", "Al", "Al", "As", "As", "As", "As", "Re", "Re", "Re", "Re", "Re", "Re", "Re", "Re", "Re", "Re", "Re", "Re", "Re", "Re", "Re", "Re", "Re", "Re", "Re", "Re", "Re", "Re", "Re", "Re", "Re", "Re", "Re", "Re", "Re", "Re", "Re", "Re", "Re", "Re", "Re", "Re", "Re", "Re", "Re", "Re", "Re", "Re", "Re", "Re"], "cartesian_positions_angstrom": [[-4.286, 3.731, -15.987], [0.978, 4.783, -15.934], [-6.215, 5.906, -15.932], [1.737, 7.509, -15.902], [3.598, 5.38, -15.907], [-3.535, 6.432, -15.902], [-2.803, 9.084, -15.893], [-0.933, 6.934, -15.906], [-1.676, 4.285, -15.869], [0.218, 2.11, -15.846], [-5.453, 8.561, -15.859], [-4.712, 5.297, -13.876], [0.575, 6.335, -13.872], [-3.196, 10.654, -13.84], [-1.266, 8.522, -13.842], [-0.172, 3.704, -13.743], [2.471, 4.268, -13.756], [-2.857, 3.162, -13.708], [-3.869, 7.991, -13.691], [-6.575, 7.455, -13.63], [-0.997, 1.038, -13.611], [-2.074, 5.852, -13.587], [-6.083, 5.641, -11.832], [-5.359, 8.654, -11.8], [0.165, 2.249, -11.729], [1.413, 7.462, -11.738], [-2.256, 7.636, -11.743], [-3.546, 4.75, -11.666], [-0.357, 5.315, -11.636], [-4.517, 11.261, -11.62], [-4.055, 4.405, -9.293], [-0.083, 4.592, -9.29], [-2.144, 8.917, -9.394], [-4.212, 10.56, -9.263], [-2.015, 2.758, -9.343], [-6.263, 8.931, -9.268], [-4.121, 5.876, -7.286], [-0.054, 5.925, -7.24], [-4.134, 11.827, -7.207], [-2.107, 7.286, -7.322], [-6.207, 7.225, -7.302], [2.077, 7.174, -7.229], [-4.156, 4.554, -5.194], [-4.156, 10.455, -5.194], [0.0, 4.554, -5.194], [-2.078, 8.852, -5.194], [2.078, 2.951, -5.194], [-2.078, 2.951, -5.194], [-4.156, 5.901, -3.117], [-2.078, 7.249, -3.117], [4.156, 5.901, -3.117], [-6.233, 7.249, -3.117], [0.0, 5.901, -3.117], [2.078, 7.249, -3.117], [-4.156, 4.554, -1.039], [-4.156, 10.455, -1.039], [0.0, 4.554, -1.039], [-2.078, 8.852, -1.039], [2.078, 2.951, -1.039], [-2.078, 2.951, -1.039], [-4.156, 5.901, 1.039], [-2.078, 7.249, 1.039], [4.156, 5.901, 1.039], [-6.233, 7.249, 1.039], [0.0, 5.901, 1.039], [2.078, 7.249, 1.039], [-4.156, 4.554, 3.117], [-4.156, 10.455, 3.117], [0.0, 4.554, 3.117], [-2.078, 8.852, 3.117], [-6.233, 8.852, 3.117], [-2.078, 2.951, 3.117], [-4.156, 5.901, 5.194], [-2.078, 7.249, 5.194], [4.156, 5.901, 5.194], [-6.233, 7.249, 5.194], [0.0, 5.901, 5.194], [2.078, 7.249, 5.194], [-4.247, 4.608, 7.212], [-4.06, 10.357, 7.233], [0.014, 4.582, 7.248], [-2.112, 3.07, 7.16], [-2.032, 8.741, 7.28], [-6.221, 8.836, 7.315], [-4.283, 5.437, 9.528], [-3.394, 10.82, 9.554], [-0.278, 5.366, 9.583], [-2.208, 7.397, 9.599], [2.42, 5.948, 9.699], [-6.45, 7.719, 9.728], [-2.496, 3.27, 9.786], [-5.987, 5.908, 11.474], [-2.568, 9.115, 11.547], [1.959, 7.523, 11.618], [1.206, 4.868, 11.675], [-0.728, 7.039, 11.676], [-4.089, 3.793, 11.681], [-5.179, 8.688, 11.668], [-1.398, 4.322, 11.756], [0.428, 2.227, 11.742], [-4.504, 11.339, 11.774], [-3.336, 6.501, 11.745], [-6.356, 7.494, 13.76], [-1.096, 8.603, 13.794], [-4.512, 5.38, 13.8], [0.798, 6.454, 13.819], [-1.845, 5.933, 13.823], [-3.722, 8.068, 13.81], [2.686, 4.278, 13.83], [-2.604, 3.227, 13.85], [-2.945, 10.725, 13.824], [-0.729, 1.102, 13.864], [0.057, 3.758, 13.887], [-4.111, 3.791, 16.059], [-0.702, 7.014, 16.073], [-1.462, 4.329, 16.076], [-5.993, 5.929, 16.074], [-2.589, 9.146, 16.078], [-3.353, 6.464, 16.055], [0.457, 2.156, 16.053], [-4.47, 11.275, 16.047], [-5.231, 8.592, 16.069], [1.941, 7.539, 16.099], [1.199, 4.865, 16.092], [-1.086, 8.592, 18.28], [-1.855, 5.913, 18.277], [-2.601, 3.243, 18.283], [-2.971, 10.744, 18.272], [-3.721, 8.047, 18.271], [-4.493, 5.393, 18.28], [-0.689, 1.072, 18.255], [2.699, 4.296, 18.287], [-6.375, 7.504, 18.301], [0.794, 6.436, 18.271], [0.048, 3.742, 18.245]]}, "structure_relaxed_in_r2scan": {"lattice_angstrom": [[4.156, 5.901, 0.0], [-8.311, 5.901, 0.0], [2.109, -2.103, 36.492]], "species": ["Re", "Re", "Re", "Re", "Re", "Re", "Re", "Re", "Re", "Re", "Re", "Re", "Re", "Re", "Re", "Re", "Re", "Re", "Re", "Re", "Re", "Re", "As", "As", "As", "As", "As", "Al", "Al", "Al", "As", "As", "In", "As", "In", "In", "Al", "Al", "Al", "As", "As", "As", "As", "As", "As", "In", "In", "In", "Al", "As", "Al", "As", "Al", "As", "As", "As", "As", "In", "In", "In", "Al", "As", "Al", "As", "Al", "As", "As", "As", "As", "In", "In", "In", "Al", "As", "Al", "As", "Al", "As", "As", "As", "As", "In", "In", "In", "Al", "Al", "Al", "As", "As", "As", "As", "Re", "Re", "Re", "Re", "Re", "Re", "Re", "Re", "Re", "Re", "Re", "Re", "Re", "Re", "Re", "Re", "Re", "Re", "Re", "Re", "Re", "Re", "Re", "Re", "Re", "Re", "Re", "Re", "Re", "Re", "Re", "Re", "Re", "Re", "Re", "Re", "Re", "Re", "Re", "Re", "Re", "Re", "Re", "Re"], "cartesian_positions_angstrom": [[-4.277, 3.774, -16.027], [0.967, 4.807, -15.962], [-6.22, 5.935, -15.951], [1.736, 7.527, -15.898], [3.592, 5.4, -15.942], [-3.526, 6.469, -15.922], [-2.785, 9.134, -15.942], [-0.94, 6.966, -15.923], [-1.679, 4.322, -15.881], [0.213, 2.138, -15.856], [-5.443, 8.597, -15.884], [-4.712, 5.318, -13.929], [0.575, 6.349, -13.901], [-3.204, 10.714, -13.903], [-1.281, 8.549, -13.884], [-0.192, 3.705, -13.787], [2.464, 4.269, -13.809], [-2.871, 3.181, -13.75], [-3.891, 8.032, -13.776], [-6.564, 7.469, -13.677], [-0.996, 1.038, -13.66], [-2.084, 5.89, -13.571], [-6.095, 5.687, -11.84], [-5.353, 8.681, -11.806], [0.181, 2.247, -11.749], [1.401, 7.505, -11.752], [-2.286, 7.677, -11.787], [-3.568, 4.713, -11.707], [-0.321, 5.26, -11.678], [-4.502, 11.261, -11.639], [-4.072, 4.384, -9.308], [-0.113, 4.584, -9.303], [-2.174, 8.906, -9.381], [-4.23, 10.567, -9.253], [-2.031, 2.731, -9.314], [-6.289, 8.932, -9.26], [-4.124, 5.86, -7.308], [-0.06, 5.921, -7.253], [-4.13, 11.833, -7.206], [-2.112, 7.279, -7.304], [-6.203, 7.229, -7.286], [2.072, 7.165, -7.193], [-4.156, 4.554, -5.194], [-4.156, 10.455, -5.194], [0.0, 4.554, -5.194], [-2.078, 8.852, -5.194], [2.078, 2.951, -5.194], [-2.078, 2.951, -5.194], [-4.156, 5.901, -3.117], [-2.078, 7.249, -3.117], [4.156, 5.901, -3.117], [-6.233, 7.249, -3.117], [0.0, 5.901, -3.117], [2.078, 7.249, -3.117], [-4.156, 4.554, -1.039], [-4.156, 10.455, -1.039], [0.0, 4.554, -1.039], [-2.078, 8.852, -1.039], [2.078, 2.951, -1.039], [-2.078, 2.951, -1.039], [-4.156, 5.901, 1.039], [-2.078, 7.249, 1.039], [4.156, 5.901, 1.039], [-6.233, 7.249, 1.039], [0.0, 5.901, 1.039], [2.078, 7.249, 1.039], [-4.156, 4.554, 3.117], [-4.156, 10.455, 3.117], [0.0, 4.554, 3.117], [-2.078, 8.852, 3.117], [-6.233, 8.852, 3.117], [-2.078, 2.951, 3.117], [-4.156, 5.901, 5.194], [-2.078, 7.249, 5.194], [4.156, 5.901, 5.194], [-6.233, 7.249, 5.194], [0.0, 5.901, 5.194], [2.078, 7.249, 5.194], [-4.241, 4.61, 7.208], [-4.054, 10.387, 7.231], [0.006, 4.585, 7.255], [-2.11, 3.055, 7.174], [-2.035, 8.749, 7.277], [-6.207, 8.863, 7.312], [-4.248, 5.354, 9.564], [-3.382, 10.878, 9.566], [-0.284, 5.353, 9.609], [-2.174, 7.447, 9.619], [2.403, 5.999, 9.712], [-6.504, 7.705, 9.723], [-2.554, 3.213, 9.787], [-5.962, 5.892, 11.522], [-2.595, 9.112, 11.576], [1.996, 7.53, 11.686], [1.2, 4.878, 11.715], [-0.712, 7.013, 11.722], [-4.084, 3.776, 11.763], [-5.164, 8.652, 11.675], [-1.414, 4.308, 11.752], [0.416, 2.22, 11.757], [-4.52, 11.32, 11.797], [-3.32, 6.487, 11.759], [-6.374, 7.506, 13.755], [-1.103, 8.578, 13.833], [-4.507, 5.39, 13.835], [0.811, 6.428, 13.832], [-1.837, 5.909, 13.838], [-3.714, 8.049, 13.808], [2.687, 4.259, 13.833], [-2.604, 3.231, 13.839], [-2.939, 10.728, 13.818], [-0.722, 1.053, 13.912], [0.053, 3.751, 13.906], [-4.088, 3.815, 16.099], [-0.687, 7.031, 16.118], [-1.44, 4.358, 16.12], [-5.989, 5.966, 16.125], [-2.585, 9.188, 16.133], [-3.337, 6.497, 16.1], [0.465, 2.207, 16.091], [-4.454, 11.302, 16.09], [-5.222, 8.619, 16.136], [1.959, 7.578, 16.166], [1.213, 4.906, 16.123], [-1.099, 8.58, 18.275], [-1.874, 5.897, 18.301], [-2.618, 3.221, 18.312], [-2.989, 10.73, 18.291], [-3.728, 8.029, 18.28], [-4.522, 5.379, 18.267], [-0.706, 1.053, 18.256], [2.691, 4.281, 18.308], [-6.407, 7.509, 18.325], [0.783, 6.413, 18.29], [0.029, 3.74, 18.243]]}}, {"contact_face": "(0001)", "contact_strains_percent": [3.8, -2.2], "area_angstrom2": 73.6, "formula": "Al21As43In18Re66", "electron_barrier_eV": 0.26, "hole_barrier_eV": 1.1, "interface_energy_J_per_m2": 1.34, "k_mesh": [4, 4, 1], "largest_force_eV_per_angstrom": 0.074, "relaxation_settled": true, "thickest_mixed_layer_angstrom": 0.0, "contact_atoms": 66, "contact_atoms_over_3.6_angstrom_from_the_semiconductors": 44, "structure_from_the_learned_potential": {"lattice_angstrom": [[4.156, 5.901, 0.0], [-8.311, 5.901, 0.0], [-0.462, 1.764, 40.593]], "species": ["Re", "Re", "Re", "Re", "Re", "Re", "Re", "Re", "Re", "Re", "Re", "Re", "Re", "Re", "Re", "Re", "Re", "Re", "Re", "Re", "Re", "Re", "As", "As", "As", "As", "Al", "As", "Al", "Al", "As", "As", "In", "As", "In", "In", "Al", "Al", "As", "Al", "As", "As", "As", "As", "As", "In", "In", "In", "Al", "As", "Al", "As", "Al", "As", "As", "As", "As", "In", "In", "In", "Al", "As", "Al", "As", "Al", "As", "As", "As", "As", "In", "In", "In", "Al", "As", "Al", "As", "Al", "As", "As", "As", "As", "In", "In", "In", "Al", "Al", "As", "Al", "As", "As", "As", "As", "In", "In", "As", "In", "Al", "As", "Al", "Al", "As", "As", "As", "As", "Re", "Re", "Re", "Re", "Re", "Re", "Re", "Re", "Re", "Re", "Re", "Re", "Re", "Re", "Re", "Re", "Re", "Re", "Re", "Re", "Re", "Re", "Re", "Re", "Re", "Re", "Re", "Re", "Re", "Re", "Re", "Re", "Re", "Re", "Re", "Re", "Re", "Re", "Re", "Re", "Re", "Re", "Re", "Re"], "cartesian_positions_angstrom": [[-0.346, 5.802, -15.984], [2.341, 4.713, -15.979], [-7.873, 6.362, -15.937], [-5.203, 5.231, -15.921], [2.011, 7.422, -15.927], [-3.277, 9.539, -15.906], [-2.573, 4.179, -15.905], [-2.956, 6.881, -15.874], [-5.584, 7.946, -15.878], [0.095, 3.08, -15.86], [-0.714, 8.472, -15.848], [1.301, 5.97, -13.909], [-4.421, 10.79, -13.884], [-6.275, 6.467, -13.843], [-3.609, 5.404, -13.817], [-0.945, 4.326, -13.813], [-3.98, 8.125, -13.742], [1.701, 3.281, -13.752], [-3.18, 2.729, -13.738], [-1.354, 6.964, -13.621], [-1.692, 9.748, -13.569], [-0.51, 1.618, -13.406], [2.673, 5.74, -11.808], [-1.68, 3.099, -11.786], [-3.085, 6.886, -11.7], [-0.548, 8.367, -11.745], [-3.57, 9.804, -11.7], [-6.864, 7.678, -11.726], [-0.057, 5.494, -11.689], [-5.151, 5.419, -11.57], [-4.033, 10.136, -9.299], [0.021, 4.777, -9.311], [-6.352, 8.886, -9.391], [-4.436, 4.644, -9.244], [-2.165, 3.33, -9.206], [-1.965, 8.5, -9.266], [-4.14, 11.748, -7.333], [-4.255, 5.932, -7.219], [2.138, 7.314, -7.376], [0.09, 5.957, -7.198], [-6.309, 7.279, -7.312], [-2.071, 7.087, -7.144], [-4.156, 4.554, -5.194], [-4.156, 10.455, -5.194], [0.0, 4.554, -5.194], [-2.078, 8.852, -5.194], [2.078, 2.951, -5.194], [-2.078, 2.951, -5.194], [-4.156, 5.901, -3.117], [-2.078, 7.249, -3.117], [4.156, 5.901, -3.117], [-6.233, 7.249, -3.117], [0.0, 5.901, -3.117], [2.078, 7.249, -3.117], [-4.156, 4.554, -1.039], [-4.156, 10.455, -1.039], [0.0, 4.554, -1.039], [-2.078, 8.852, -1.039], [2.078, 2.951, -1.039], [-2.078, 2.951, -1.039], [-4.156, 5.901, 1.039], [-2.078, 7.249, 1.039], [4.156, 5.901, 1.039], [-6.233, 7.249, 1.039], [0.0, 5.901, 1.039], [2.078, 7.249, 1.039], [-4.156, 4.554, 3.117], [-4.156, 10.455, 3.117], [0.0, 4.554, 3.117], [-2.078, 8.852, 3.117], [-6.233, 8.852, 3.117], [-2.078, 2.951, 3.117], [-4.156, 5.901, 5.194], [-2.078, 7.249, 5.194], [4.156, 5.901, 5.194], [-6.233, 7.249, 5.194], [0.0, 5.901, 5.194], [2.078, 7.249, 5.194], [-4.17, 10.415, 7.247], [-4.128, 4.551, 7.265], [-0.02, 4.578, 7.314], [-2.077, 2.952, 7.253], [-6.269, 8.861, 7.253], [-2.052, 8.84, 7.291], [-4.259, 11.793, 9.269], [-4.083, 5.946, 9.286], [-6.249, 7.072, 9.2], [0.02, 5.898, 9.415], [2.025, 7.294, 9.376], [-2.034, 7.31, 9.474], [-4.456, 10.473, 11.278], [0.144, 4.31, 11.348], [-6.203, 8.466, 11.335], [-2.18, 9.182, 11.347], [-4.165, 4.76, 11.415], [-2.158, 3.06, 11.398], [3.184, 5.313, 13.618], [-7.261, 6.804, 13.703], [0.494, 4.158, 13.763], [-4.288, 5.474, 13.792], [-4.819, 8.363, 13.771], [-1.977, 2.003, 13.834], [-1.5, 5.942, 13.925], [-1.678, 8.958, 13.952], [-0.062, 2.229, 15.557], [2.334, 3.824, 15.627], [-5.675, 6.996, 15.666], [-0.753, 7.548, 15.765], [-3.389, 8.66, 15.8], [1.852, 6.437, 15.834], [-3.723, 11.36, 15.89], [-2.642, 3.267, 15.916], [-2.985, 5.938, 15.963], [-5.247, 4.372, 15.954], [-0.403, 4.889, 15.994], [-6.699, 8.276, 17.815], [-0.655, 0.789, 17.883], [0.853, 7.706, 17.954], [-4.453, 9.875, 17.932], [-1.782, 8.784, 17.995], [-4.089, 7.214, 17.986], [-1.029, 3.401, 18.021], [-1.414, 6.133, 18.057], [1.287, 5.016, 18.035], [-6.329, 5.61, 18.031], [-3.672, 4.496, 18.071], [-3.813, 11.314, 20.197], [0.03, 2.18, 20.222], [-2.65, 3.265, 20.245], [-5.313, 4.347, 20.232], [2.264, 3.778, 20.229], [-0.374, 4.878, 20.206], [-3.047, 5.968, 20.26], [-5.688, 7.043, 20.225], [1.9, 6.491, 20.228], [-0.756, 7.573, 20.274], [-3.417, 8.642, 20.213], [-0.629, 0.75, 22.448], [-1.017, 3.431, 22.384], [-3.698, 4.5, 22.469], [-6.319, 5.579, 22.414], [1.232, 5.034, 22.414], [-1.4, 6.095, 22.444], [-4.054, 7.201, 22.446], [-6.691, 8.262, 22.47], [0.864, 7.734, 22.449], [-1.809, 8.813, 22.438], [-4.429, 9.879, 22.434]]}, "structure_relaxed_in_r2scan": {"lattice_angstrom": [[4.156, 5.901, 0.0], [-8.311, 5.901, 0.0], [-0.46, 1.759, 40.669]], "species": ["Re", "Re", "Re", "Re", "Re", "Re", "Re", "Re", "Re", "Re", "Re", "Re", "Re", "Re", "Re", "Re", "Re", "Re", "Re", "Re", "Re", "Re", "As", "As", "As", "As", "Al", "As", "Al", "Al", "As", "As", "In", "As", "In", "In", "Al", "Al", "As", "Al", "As", "As", "As", "As", "As", "In", "In", "In", "Al", "As", "Al", "As", "Al", "As", "As", "As", "As", "In", "In", "In", "Al", "As", "Al", "As", "Al", "As", "As", "As", "As", "In", "In", "In", "Al", "As", "Al", "As", "Al", "As", "As", "As", "As", "In", "In", "In", "Al", "Al", "As", "Al", "As", "As", "As", "As", "In", "In", "As", "In", "Al", "As", "Al", "Al", "As", "As", "As", "As", "Re", "Re", "Re", "Re", "Re", "Re", "Re", "Re", "Re", "Re", "Re", "Re", "Re", "Re", "Re", "Re", "Re", "Re", "Re", "Re", "Re", "Re", "Re", "Re", "Re", "Re", "Re", "Re", "Re", "Re", "Re", "Re", "Re", "Re", "Re", "Re", "Re", "Re", "Re", "Re", "Re", "Re", "Re", "Re"], "cartesian_positions_angstrom": [[-0.32, 5.864, -16.003], [2.367, 4.758, -16.003], [-7.874, 6.426, -15.942], [-5.214, 5.272, -15.92], [2.047, 7.459, -15.952], [-3.273, 9.599, -15.923], [-2.576, 4.24, -15.961], [-2.966, 6.924, -15.906], [-5.564, 7.998, -15.933], [0.109, 3.138, -15.843], [-0.704, 8.513, -15.868], [1.33, 5.967, -13.952], [-4.417, 10.827, -13.92], [-6.251, 6.557, -13.895], [-3.623, 5.452, -13.861], [-0.971, 4.353, -13.864], [-3.933, 8.152, -13.817], [1.74, 3.308, -13.737], [-3.19, 2.742, -13.861], [-1.347, 7.003, -13.689], [-1.688, 9.782, -13.585], [-0.536, 1.652, -13.396], [2.685, 5.801, -11.779], [-1.737, 3.158, -11.826], [-3.108, 6.962, -11.704], [-0.447, 8.327, -11.772], [-3.642, 9.807, -11.716], [-6.906, 7.693, -11.715], [0.006, 5.512, -11.721], [-5.184, 5.431, -11.586], [-4.049, 10.092, -9.273], [0.015, 4.786, -9.316], [-6.378, 8.876, -9.367], [-4.454, 4.63, -9.249], [-2.168, 3.329, -9.208], [-1.977, 8.46, -9.285], [-4.145, 11.732, -7.344], [-4.261, 5.925, -7.228], [2.134, 7.318, -7.362], [0.083, 5.964, -7.201], [-6.315, 7.269, -7.284], [-2.082, 7.085, -7.124], [-4.156, 4.554, -5.194], [-4.156, 10.455, -5.194], [0.0, 4.554, -5.194], [-2.078, 8.852, -5.194], [2.078, 2.951, -5.194], [-2.078, 2.951, -5.194], [-4.156, 5.901, -3.117], [-2.078, 7.249, -3.117], [4.156, 5.901, -3.117], [-6.233, 7.249, -3.117], [0.0, 5.901, -3.117], [2.078, 7.249, -3.117], [-4.156, 4.554, -1.039], [-4.156, 10.455, -1.039], [0.0, 4.554, -1.039], [-2.078, 8.852, -1.039], [2.078, 2.951, -1.039], [-2.078, 2.951, -1.039], [-4.156, 5.901, 1.039], [-2.078, 7.249, 1.039], [4.156, 5.901, 1.039], [-6.233, 7.249, 1.039], [0.0, 5.901, 1.039], [2.078, 7.249, 1.039], [-4.156, 4.554, 3.117], [-4.156, 10.455, 3.117], [0.0, 4.554, 3.117], [-2.078, 8.852, 3.117], [-6.233, 8.852, 3.117], [-2.078, 2.951, 3.117], [-4.156, 5.901, 5.194], [-2.078, 7.249, 5.194], [4.156, 5.901, 5.194], [-6.233, 7.249, 5.194], [0.0, 5.901, 5.194], [2.078, 7.249, 5.194], [-4.15, 10.41, 7.232], [-4.121, 4.545, 7.248], [-0.005, 4.569, 7.295], [-2.068, 2.951, 7.252], [-6.25, 8.857, 7.267], [-2.04, 8.83, 7.302], [-4.231, 11.778, 9.272], [-4.068, 5.926, 9.282], [-6.224, 7.067, 9.188], [0.041, 5.877, 9.406], [2.051, 7.267, 9.33], [-2.022, 7.29, 9.455], [-4.412, 10.505, 11.314], [0.17, 4.28, 11.32], [-6.132, 8.489, 11.313], [-2.159, 9.152, 11.339], [-4.13, 4.711, 11.389], [-2.114, 3.016, 11.359], [3.128, 5.37, 13.677], [-7.217, 6.781, 13.762], [0.443, 4.095, 13.761], [-4.219, 5.376, 13.8], [-4.789, 8.32, 13.831], [-1.993, 2.008, 13.818], [-1.459, 5.952, 13.888], [-1.754, 8.975, 13.961], [-0.099, 2.234, 15.589], [2.305, 3.85, 15.662], [-5.698, 7.037, 15.786], [-0.8, 7.556, 15.777], [-3.415, 8.68, 15.891], [1.83, 6.482, 15.904], [-3.758, 11.376, 15.955], [-2.694, 3.248, 15.928], [-2.994, 5.942, 15.955], [-5.272, 4.366, 15.983], [-0.411, 4.878, 16.021], [-6.727, 8.291, 17.853], [-0.661, 0.782, 17.933], [0.831, 7.713, 17.991], [-4.467, 9.871, 17.985], [-1.788, 8.786, 18.002], [-4.104, 7.193, 18.022], [-1.059, 3.393, 18.017], [-1.441, 6.127, 18.036], [1.256, 5.022, 18.045], [-6.341, 5.595, 18.056], [-3.673, 4.496, 18.065], [-3.801, 11.363, 20.263], [0.029, 2.224, 20.295], [-2.639, 3.303, 20.295], [-5.287, 4.382, 20.293], [2.258, 3.818, 20.313], [-0.365, 4.929, 20.246], [-3.023, 6.006, 20.314], [-5.67, 7.084, 20.287], [1.895, 6.535, 20.284], [-0.757, 7.604, 20.333], [-3.387, 8.679, 20.27], [-0.655, 0.747, 22.481], [-1.036, 3.439, 22.369], [-3.707, 4.508, 22.506], [-6.33, 5.572, 22.406], [1.212, 5.042, 22.427], [-1.404, 6.091, 22.49], [-4.078, 7.202, 22.443], [-6.721, 8.267, 22.49], [0.858, 7.731, 22.468], [-1.804, 8.801, 22.453], [-4.446, 9.878, 22.449]]}}, {"contact_face": "(10-10)", "contact_strains_percent": [2.9, -3.2], "area_angstrom2": 98.1, "formula": "Al24As51In24Re95", "electron_barrier_eV": 0.35, "hole_barrier_eV": 1.01, "interface_energy_J_per_m2": 1.75, "rough_electron_barriers_at_the_semiconductors_upper_and_lower_faces_from_the_field_in_its_middle_eV": [0.28, 0.42], "k_mesh": [4, 2, 1], "largest_force_eV_per_angstrom": 0.079, "relaxation_settled": true, "thickest_mixed_layer_angstrom": 0.0, "contact_atoms": 95, "contact_atoms_over_3.6_angstrom_from_the_semiconductors": 62, "structure_from_the_learned_potential": {"lattice_angstrom": [[4.156, 5.901, 0.0], [-12.467, 5.901, 0.0], [-3.806, 4.635, 39.449]], "species": ["Re", "Re", "Re", "Re", "Re", "Re", "Re", "Re", "Re", "Re", "Re", "Re", "Re", "Re", "Re", "Re", "Re", "Re", "Re", "Re", "Re", "Re", "Re", "Re", "Re", "Re", "Re", "Re", "Re", "Re", "Re", "Re", "As", "Al", "Al", "As", "As", "Al", "As", "Al", "As", "As", "As", "As", "In", "In", "As", "In", "In", "Al", "Al", "Al", "Al", "As", "As", "As", "As", "As", "As", "As", "As", "In", "In", "In", "In", "Al", "As", "Al", "As", "Al", "As", "Al", "As", "As", "As", "As", "As", "In", "In", "In", "In", "Al", "As", "Al", "As", "Al", "As", "Al", "As", "As", "As", "As", "As", "In", "In", "In", "In", "Al", "As", "Al", "As", "Al", "As", "Al", "As", "As", "As", "In", "As", "As", "In", "In", "In", "As", "Al", "Al", "Al", "As", "As", "Al", "As", "As", "In", "In", "As", "In", "As", "As", "As", "As", "In", "Re", "Re", "Re", "Re", "Re", "Re", "Re", "Re", "Re", "Re", "Re", "Re", "Re", "Re", "Re", "Re", "Re", "Re", "Re", "Re", "Re", "Re", "Re", "Re", "Re", "Re", "Re", "Re", "Re", "Re", "Re", "Re", "Re", "Re", "Re", "Re", "Re", "Re", "Re", "Re", "Re", "Re", "Re", "Re", "Re", "Re", "Re", "Re", "Re", "Re", "Re", "Re", "Re", "Re", "Re", "Re", "Re", "Re", "Re", "Re", "Re", "Re", "Re"], "cartesian_positions_angstrom": [[-8.947, 8.912, -16.536], [-7.867, 4.5, -16.5], [-5.297, 5.249, -16.488], [-2.688, 5.999, -16.479], [-0.128, 6.717, -16.476], [-6.339, 9.679, -16.478], [-1.675, 1.549, -16.472], [0.93, 2.284, -16.476], [-4.515, 7.846, -15.741], [1.718, 4.872, -15.709], [-0.915, 4.152, -15.7], [-9.701, 6.336, -15.695], [-3.479, 3.384, -15.679], [-8.164, 11.504, -15.684], [-7.118, 7.107, -15.652], [-1.919, 8.536, -15.621], [-3.944, 5.662, -14.158], [-7.723, 9.32, -14.164], [-0.382, 1.862, -14.143], [1.152, 7.114, -14.137], [-6.558, 4.891, -14.13], [-5.001, 10.037, -14.128], [-10.216, 8.514, -14.127], [-1.362, 6.293, -13.996], [0.439, 4.336, -13.498], [-2.194, 3.742, -13.37], [2.92, 5.293, -13.373], [-11.005, 5.9, -13.353], [-3.228, 8.158, -13.338], [-5.82, 7.532, -13.34], [-4.816, 3.192, -13.3], [-8.398, 6.702, -13.219], [-6.457, 9.66, -12.042], [-7.93, 4.422, -11.776], [-4.776, 5.387, -11.744], [-1.912, 1.727, -11.733], [-10.224, 7.717, -11.742], [0.245, 5.964, -11.589], [-1.64, 7.582, -11.549], [-12.367, 6.106, -11.224], [-6.854, 6.688, -11.194], [0.062, 4.697, -9.416], [-4.172, 4.673, -9.408], [-8.35, 4.248, -9.304], [-2.057, 3.151, -9.391], [-10.384, 8.962, -9.371], [-8.313, 10.572, -9.222], [-6.405, 8.715, -9.316], [-1.965, 8.809, -9.164], [-8.343, 5.806, -7.337], [0.067, 5.901, -7.259], [-4.175, 5.903, -7.266], [-8.317, 11.891, -7.191], [-10.363, 7.274, -7.343], [-2.07, 1.443, -7.352], [-6.293, 7.165, -7.224], [-2.039, 7.156, -7.196], [-8.311, 4.554, -5.194], [-4.156, 4.554, -5.194], [-8.311, 10.455, -5.194], [0.0, 4.554, -5.194], [-6.233, 8.852, -5.194], [-6.233, 2.951, -5.194], [2.078, 2.951, -5.194], [-2.078, 2.951, -5.194], [-8.311, 5.901, -3.117], [-6.233, 7.249, -3.117], [-4.156, 5.901, -3.117], [-2.078, 7.249, -3.117], [4.156, 5.901, -3.117], [-10.389, 7.249, -3.117], [0.0, 5.901, -3.117], [-2.078, 1.348, -3.117], [-8.311, 4.554, -1.039], [-4.156, 4.554, -1.039], [-8.311, 10.455, -1.039], [0.0, 4.554, -1.039], [-6.233, 8.852, -1.039], [-6.233, 2.951, -1.039], [2.078, 2.951, -1.039], [-2.078, 2.951, -1.039], [-8.311, 5.901, 1.039], [-6.233, 7.249, 1.039], [-4.156, 5.901, 1.039], [-2.078, 7.249, 1.039], [4.156, 5.901, 1.039], [-10.389, 7.249, 1.039], [0.0, 5.901, 1.039], [-2.078, 1.348, 1.039], [-8.311, 4.554, 3.117], [-4.156, 4.554, 3.117], [-8.311, 10.455, 3.117], [0.0, 4.554, 3.117], [-6.233, 8.852, 3.117], [-6.233, 2.951, 3.117], [2.078, 2.951, 3.117], [-2.078, 2.951, 3.117], [-8.311, 5.901, 5.194], [-6.233, 7.249, 5.194], [-4.156, 5.901, 5.194], [-2.078, 7.249, 5.194], [4.156, 5.901, 5.194], [-10.389, 7.249, 5.194], [0.0, 5.901, 5.194], [-2.078, 1.348, 5.194], [-8.324, 4.492, 7.232], [-4.098, 4.496, 7.257], [2.002, 3.107, 7.091], [-8.337, 10.452, 7.294], [-0.035, 4.644, 7.35], [-2.039, 8.854, 7.275], [-6.268, 8.828, 7.282], [-2.023, 2.886, 7.347], [-10.558, 7.27, 9.008], [-8.532, 5.935, 9.187], [3.973, 6.006, 9.28], [-4.083, 5.784, 9.334], [-1.994, 7.125, 9.277], [-6.261, 7.064, 9.299], [0.18, 5.99, 9.466], [-2.067, 1.608, 9.639], [-9.161, 4.67, 11.238], [-6.385, 4.725, 11.319], [1.304, 2.279, 11.292], [-1.724, 8.131, 11.496], [-5.609, 8.101, 11.611], [-8.278, 11.268, 11.729], [-3.606, 5.254, 11.811], [0.241, 5.415, 12.007], [-8.513, 7.665, 12.071], [-1.846, 2.437, 12.755], [-6.466, 10.616, 13.337], [-2.944, 7.07, 13.376], [-8.086, 5.547, 13.428], [-0.248, 7.554, 13.42], [-9.114, 9.726, 13.433], [-5.406, 6.113, 13.51], [0.642, 3.399, 13.517], [-0.044, 0.647, 14.083], [-3.6, 4.242, 14.163], [-7.217, 8.036, 14.201], [-9.952, 7.29, 14.204], [1.59, 5.824, 14.21], [-1.153, 5.151, 14.214], [-6.237, 3.628, 14.248], [-4.667, 8.804, 14.283], [-7.805, 10.273, 15.698], [-1.585, 7.29, 15.736], [-9.362, 5.12, 15.752], [-0.537, 2.831, 15.768], [2.062, 3.629, 15.771], [-3.156, 2.123, 15.776], [-4.16, 6.513, 15.795], [-6.772, 5.829, 15.801], [0.227, 5.453, 16.53], [-8.587, 7.687, 16.53], [-4.949, 3.982, 16.563], [-11.203, 6.915, 16.564], [2.858, 6.193, 16.55], [-3.394, 9.143, 16.585], [-5.981, 8.411, 16.594], [-2.357, 4.686, 16.586], [-0.277, 7.659, 18.148], [-2.868, 6.922, 18.167], [-1.838, 2.493, 18.174], [-6.512, 10.61, 18.155], [-5.47, 6.198, 18.172], [-9.104, 9.876, 18.145], [-8.074, 5.463, 18.161], [0.754, 3.24, 18.141], [-6.251, 3.61, 18.981], [-4.693, 8.772, 18.981], [-3.651, 4.344, 18.971], [-0.015, 0.653, 18.964], [-7.299, 8.034, 18.98], [1.542, 5.817, 18.954], [-9.89, 7.3, 18.965], [-1.05, 5.078, 18.971], [-1.576, 7.29, 20.549], [-4.176, 6.56, 20.555], [-3.133, 2.13, 20.539], [-7.812, 10.256, 20.548], [-6.778, 5.819, 20.557], [2.068, 3.607, 20.54], [-9.372, 5.078, 20.546], [-0.536, 2.866, 20.551], [-3.394, 9.137, 21.366], [-6.0, 8.401, 21.363], [-4.952, 3.984, 21.351], [2.836, 6.188, 21.367], [-8.592, 7.659, 21.371], [0.248, 5.438, 21.359], [-11.179, 6.928, 21.361], [-2.353, 4.719, 21.369]]}, "structure_relaxed_in_r2scan": {"lattice_angstrom": [[4.156, 5.901, 0.0], [-12.467, 5.901, 0.0], [-3.824, 4.625, 39.536]], "species": ["Re", "Re", "Re", "Re", "Re", "Re", "Re", "Re", "Re", "Re", "Re", "Re", "Re", "Re", "Re", "Re", "Re", "Re", "Re", "Re", "Re", "Re", "Re", "Re", "Re", "Re", "Re", "Re", "Re", "Re", "Re", "Re", "As", "Al", "Al", "As", "As", "Al", "As", "Al", "As", "As", "As", "As", "In", "In", "As", "In", "In", "Al", "Al", "Al", "Al", "As", "As", "As", "As", "As", "As", "As", "As", "In", "In", "In", "In", "Al", "As", "Al", "As", "Al", "As", "Al", "As", "As", "As", "As", "As", "In", "In", "In", "In", "Al", "As", "Al", "As", "Al", "As", "Al", "As", "As", "As", "As", "As", "In", "In", "In", "In", "Al", "As", "Al", "As", "Al", "As", "Al", "As", "As", "As", "In", "As", "As", "In", "In", "In", "As", "Al", "Al", "Al", "As", "As", "Al", "As", "As", "In", "In", "As", "In", "As", "As", "As", "As", "In", "Re", "Re", "Re", "Re", "Re", "Re", "Re", "Re", "Re", "Re", "Re", "Re", "Re", "Re", "Re", "Re", "Re", "Re", "Re", "Re", "Re", "Re", "Re", "Re", "Re", "Re", "Re", "Re", "Re", "Re", "Re", "Re", "Re", "Re", "Re", "Re", "Re", "Re", "Re", "Re", "Re", "Re", "Re", "Re", "Re", "Re", "Re", "Re", "Re", "Re", "Re", "Re", "Re", "Re", "Re", "Re", "Re", "Re", "Re", "Re", "Re", "Re", "Re"], "cartesian_positions_angstrom": [[-8.957, 8.911, -16.601], [-7.876, 4.528, -16.564], [-5.296, 5.243, -16.539], [-2.696, 5.985, -16.539], [-0.121, 6.728, -16.563], [-6.344, 9.663, -16.556], [-1.658, 1.55, -16.532], [0.929, 2.302, -16.54], [-4.531, 7.878, -15.804], [1.687, 4.918, -15.744], [-0.925, 4.207, -15.767], [-9.701, 6.318, -15.728], [-3.473, 3.373, -15.739], [-8.154, 11.473, -15.718], [-7.123, 7.148, -15.676], [-1.913, 8.549, -15.679], [-3.942, 5.648, -14.213], [-7.699, 9.329, -14.212], [-0.378, 1.854, -14.214], [1.142, 7.081, -14.189], [-6.565, 4.843, -14.183], [-5.014, 10.048, -14.2], [-10.215, 8.541, -14.171], [-1.38, 6.34, -14.081], [0.455, 4.312, -13.493], [-2.154, 3.751, -13.456], [2.913, 5.318, -13.39], [-10.993, 5.902, -13.377], [-3.213, 8.216, -13.359], [-5.788, 7.488, -13.412], [-4.772, 3.226, -13.356], [-8.396, 6.706, -13.297], [-6.425, 9.623, -12.057], [-7.971, 4.449, -11.783], [-4.83, 5.369, -11.765], [-1.879, 1.699, -11.81], [-10.195, 7.703, -11.782], [0.209, 5.978, -11.646], [-1.632, 7.635, -11.54], [-12.369, 5.989, -11.248], [-6.861, 6.686, -11.227], [0.038, 4.716, -9.436], [-4.164, 4.667, -9.421], [-8.376, 4.275, -9.3], [-2.056, 3.113, -9.425], [-10.411, 8.96, -9.396], [-8.322, 10.545, -9.197], [-6.416, 8.708, -9.338], [-1.985, 8.828, -9.18], [-8.341, 5.816, -7.329], [0.051, 5.903, -7.269], [-4.172, 5.895, -7.28], [-8.322, 11.895, -7.192], [-10.367, 7.283, -7.336], [-2.076, 1.441, -7.342], [-6.288, 7.172, -7.224], [-2.052, 7.174, -7.197], [-8.311, 4.554, -5.194], [-4.156, 4.554, -5.194], [-8.311, 10.455, -5.194], [0.0, 4.554, -5.194], [-6.233, 8.852, -5.194], [-6.233, 2.951, -5.194], [2.078, 2.951, -5.194], [-2.078, 2.951, -5.194], [-8.311, 5.901, -3.117], [-6.233, 7.249, -3.117], [-4.156, 5.901, -3.117], [-2.078, 7.249, -3.117], [4.156, 5.901, -3.117], [-10.389, 7.249, -3.117], [0.0, 5.901, -3.117], [-2.078, 1.348, -3.117], [-8.311, 4.554, -1.039], [-4.156, 4.554, -1.039], [-8.311, 10.455, -1.039], [0.0, 4.554, -1.039], [-6.233, 8.852, -1.039], [-6.233, 2.951, -1.039], [2.078, 2.951, -1.039], [-2.078, 2.951, -1.039], [-8.311, 5.901, 1.039], [-6.233, 7.249, 1.039], [-4.156, 5.901, 1.039], [-2.078, 7.249, 1.039], [4.156, 5.901, 1.039], [-10.389, 7.249, 1.039], [0.0, 5.901, 1.039], [-2.078, 1.348, 1.039], [-8.311, 4.554, 3.117], [-4.156, 4.554, 3.117], [-8.311, 10.455, 3.117], [0.0, 4.554, 3.117], [-6.233, 8.852, 3.117], [-6.233, 2.951, 3.117], [2.078, 2.951, 3.117], [-2.078, 2.951, 3.117], [-8.311, 5.901, 5.194], [-6.233, 7.249, 5.194], [-4.156, 5.901, 5.194], [-2.078, 7.249, 5.194], [4.156, 5.901, 5.194], [-10.389, 7.249, 5.194], [0.0, 5.901, 5.194], [-2.078, 1.348, 5.194], [-8.311, 4.538, 7.263], [-4.08, 4.48, 7.226], [2.013, 3.113, 7.089], [-8.319, 10.451, 7.29], [-0.037, 4.638, 7.325], [-2.043, 8.87, 7.273], [-6.234, 8.84, 7.283], [-2.015, 2.865, 7.36], [-10.557, 7.294, 9.007], [-8.509, 6.002, 9.243], [3.985, 6.02, 9.284], [-4.039, 5.785, 9.295], [-1.965, 7.117, 9.243], [-6.188, 7.067, 9.287], [0.204, 5.991, 9.441], [-2.058, 1.622, 9.657], [-9.198, 4.726, 11.241], [-6.448, 4.716, 11.363], [1.371, 2.31, 11.319], [-1.718, 8.138, 11.461], [-5.569, 8.121, 11.61], [-8.322, 11.268, 11.745], [-3.658, 5.229, 11.783], [0.17, 5.419, 12.013], [-8.456, 7.643, 12.038], [-1.849, 2.43, 12.779], [-6.513, 10.575, 13.365], [-2.983, 7.102, 13.331], [-8.118, 5.515, 13.479], [-0.266, 7.551, 13.404], [-9.159, 9.688, 13.44], [-5.427, 6.147, 13.511], [0.619, 3.419, 13.522], [-0.059, 0.604, 14.107], [-3.662, 4.226, 14.135], [-7.256, 8.052, 14.243], [-9.941, 7.263, 14.244], [1.543, 5.844, 14.234], [-1.18, 5.12, 14.254], [-6.275, 3.612, 14.255], [-4.688, 8.789, 14.292], [-7.842, 10.288, 15.725], [-1.588, 7.335, 15.699], [-9.371, 5.088, 15.767], [-0.554, 2.788, 15.755], [2.034, 3.629, 15.783], [-3.154, 2.135, 15.781], [-4.179, 6.53, 15.791], [-6.794, 5.808, 15.828], [0.191, 5.43, 16.551], [-8.621, 7.679, 16.57], [-4.958, 3.983, 16.587], [-11.238, 6.917, 16.61], [2.819, 6.132, 16.586], [-3.402, 9.117, 16.613], [-6.004, 8.376, 16.617], [-2.399, 4.744, 16.606], [-0.293, 7.642, 18.143], [-2.882, 6.918, 18.168], [-1.857, 2.51, 18.183], [-6.538, 10.582, 18.155], [-5.484, 6.208, 18.184], [-9.127, 9.847, 18.166], [-8.091, 5.471, 18.174], [0.734, 3.236, 18.14], [-6.262, 3.622, 18.998], [-4.72, 8.806, 19.019], [-3.668, 4.309, 19.004], [-0.057, 0.658, 18.999], [-7.322, 8.007, 19.013], [1.507, 5.838, 18.984], [-9.921, 7.253, 18.995], [-1.074, 5.052, 18.997], [-1.59, 7.301, 20.559], [-4.199, 6.545, 20.584], [-3.148, 2.132, 20.569], [-7.827, 10.262, 20.582], [-6.811, 5.802, 20.583], [2.037, 3.604, 20.556], [-9.391, 5.069, 20.584], [-0.551, 2.837, 20.57], [-3.398, 9.093, 21.412], [-6.012, 8.378, 21.404], [-4.968, 4.002, 21.403], [2.817, 6.161, 21.396], [-8.626, 7.706, 21.41], [0.225, 5.44, 21.41], [-11.196, 6.938, 21.402], [-2.37, 4.754, 21.406]]}}], "notes_on_the_results": {"notes": ["in cells 2 and 3 the two interfaces together are rich in the semiconductor's anions, as the search could choose among a face's endings and add atoms; a real contact with fewer to draw on could have another barrier", "the search could add or remove atoms at the chemical potentials given, as if from a reservoir, and the interface energy includes what that gained; had the two crystals been their only source, with pure elements left over or the alloy's proportions shifted, the same cells would give 1.55 J/m², or less if those elements reacted in turn"]}, "run_times": ["structure search with the learned potential PET-MAD, 6 runs (92 to 194 atoms): 420 to 1,093 s each on 16 vCPUs (AMD EPYC, Intel Xeon).", "r²SCAN relaxation in our DFT code, 3 runs (135 to 183 atoms): 221 to 894 s each on 16 vCPUs (AMD EPYC, Intel Xeon).", "r²SCAN single point in our DFT code (183 atoms): 326 s on 60 vCPUs (AMD EPYC).", "r²SCAN single point in our DFT code (135 atoms): 267 s on 16 vCPUs (AMD EPYC).", "r²SCAN single point in our DFT code, 2 runs (148 to 194 atoms): 192 to 262 s each on 60 vCPUs (AMD EPYC).", "r²SCAN relaxation in our DFT code (194 atoms): 474 s on 60 vCPUs (AMD EPYC)."]}